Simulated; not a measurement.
{"formula": "Ba2LaNbO6", "space_group": "Fm-3m", "property": "band gap", "method": {"name": "HSE06, without phonons or spin–orbit coupling, but for the values that name the coupling", "program": "dft"}, "caution": "The crystal's structure or ground state is in some doubt; see the notes after the results.", "values": {"band_gap_eV": 4.53, "gap_type": "indirect, but nearly direct", "valence_top_at": "Γ", "conduction_bottom_at": "X", "least_direct_gap_eV": 4.55, "least_direct_gap_at": "Γ", "band_gap_with_spin_orbit_eV": 4.52}, "structure": {"cell": {"a": 8.697}, "sites": [["Ba", "8c", 0.25, 0.25, 0.25], ["La", "4a", 0, 0, 0], ["Nb", "4b", 0.5, 0.5, 0.5], ["O", "24e", 0.2709, 0, 0]], "relaxed_in": "r²SCAN", "starting_structure": "a calculated one from the Materials Project"}, "ground_state": {"method": "r²SCAN", "program": "dft", "energy_above_hull_meV_per_atom": 26, "band_gap_eV": 3.58, "magnetic_order": "none"}, "notes_on_the_results": {"notes": ["The gap with spin–orbit coupling is HSE06's, less the 0.01 eV that the coupling takes from the gap in r²SCAN on this structure.", "The remaining notes are on the crystal's structure and ground state.", "The crystal lies 26 meV per atom above another structure of this formula, a measured one (COD 1528503) in space group C2/m."], "on_the_method": {"known_error": "In our tests on 35 oxides of early transition metals to which it gave over 4 eV, HSE06's gap was always wider than the measured one, mostly an edge of absorption, by 1.0 eV on average."}}, "run_times": {"this_property": ["HSE06 single point with band energies (10 atoms, 3×3×3 k-mesh, bands at 5 k-points): 11 s on 16 vCPUs (Intel Xeon).", "r²SCAN+SOC single point with band energies (10 atoms, 4×4×4 k-mesh, with a search for the band edges over many further k-points): 11 s on 16 vCPUs (Intel Xeon).", "Together these used 5.9 vCPU-minutes.", "Of these, the runs added for a study of the band edges with spin–orbit coupling (methods run: r²SCAN+SOC) used 2.9 vCPU-minutes.", "A calculation may also rest on runs that weren't added for it."]}}